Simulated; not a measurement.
{"material": "amorphous SiO₂/largely crystalline HfO₂ with an oxide layer of 50% Mo and 50% Y", "family": "dipole layers between amorphous silica and largely crystalline hafnia", "design": {"dopant": "Y", "codopant": "Mo", "share": 50}, "added_cations_1e14_per_cm2": {"Mo": 3.63, "Y": 3.63}, "method": "Learned potentials made this structure. NEP89 quenched the two films, and PET-MAD relaxed them, and then, with every mass set to 25 u, melted the middle of the stack at 5000 K, held it at 3200 K for 4.5 ps, cooled it to 1400 K in 9 ps and then to 100 K, and relaxed it. r²SCAN at 500 eV (PAW, Γ point, dipole correction) then relaxed it for up to 12 steps, towards 0.12 eV/Å. Atoms tagged 0 stayed where the potentials put them, and those tagged 2 moved as one body. The undoped stacks' and crystalline oxides' values were calculated beforehand in the DFT code, with the same PAW files. A threshold shift is the vacuum step of a blank, which is the same stack with a layer of HfO₂, less this stack's.", "check_against_measurements": "This method missed its check: for six elements, differences between mean shifts were 0.32 V off, where 0.25 was allowed and predicting no change gives 0.44. That supports a large change's direction, and not its size. The other quantities are unchecked. No measured shift was compared for Mo. Measured with Y alone, in other stacks: −0.14 V for 0.1 nm of its oxide, and −0.22 V for 0.7 nm (Zheng et al., IEEE Transactions on Electron Devices, 2022).", "limits": "There is no silicon channel, gate metal or fixed charge, and the layer was put at the interface by hand. The potentials have no explicit long-range electrostatics. PET-MAD's energies favour large dipoles more than r²SCAN's do, so it probably exaggerates differences between layers. The slab's free faces can set its gap. The melt's height is fixed by an assumed volume for each oxide, which the added thickness mostly repeats.", "note": "This is one small glass. Its step scatters from glass to glass by 0.6 to 1.2 V, depending on the layer, so only the mean of many is a prediction. A state's shares are as the DFT code divides it among the atoms, and another division would give other shares.", "zero_of_the_shifts": "The blank only adds HfO₂ to HfO₂, which should shift nothing, yet its vacuum step lies 0.26 ± 0.05 V from that of the stack with no layer, for an unknown cause. So the zero of these shifts is unsure by about that much, and those from the blank were mostly more negative than the measured ones. This layer's mean shift is negative from the blank and positive from the stack with no layer, so the calculation doesn't show which way it moves a threshold.", "threshold_shift_of_all_cells_V": {"mean": -0.226, "standard_error": 0.074, "cells": 128, "mean_from_the_stack_with_no_layer": 0.039}, "r2SCAN": {"vacuum_step_hafnia_less_silica_eV": -2.459, "slab_gap_eV": 1.59, "highest_filled_state_shares": {"O": 0.95, "Si": 0.03, "Hf": 0.0, "Mo": 0.0, "Y": 0.02}, "lowest_empty_state_shares": {"O": 0.38, "Si": 0.0, "Hf": 0.03, "Mo": 0.59, "Y": 0.0}, "threshold_shift_V": 1.685, "largest_force_left_eV_per_angstrom": 0.091, "dopants": {"Mo": {"effective_coordination_number": 4.53, "oxygen_bond_angstrom": 1.829, "share_of_its_oxygens_on_Si": 0.1, "share_of_its_oxygens_on_Hf": 0.6}, "Y": {"effective_coordination_number": 5.04, "oxygen_bond_angstrom": 2.245, "share_of_its_oxygens_on_Si": 0.25, "share_of_its_oxygens_on_Hf": 0.55}}, "Si_O_Si_bridges": 44, "oxygens_on_one_Si": 8, "O_O_bonds": 0}, "structure_from_the_learned_potentials": {"cell_angstrom": [10.5, 10.5, 30.0], "elements": "O O O O O O Si O O O O Si O Si O O O O O O Si Si O O O Si O O Si Si O O Si O O O Si Si O O O Si O Si O Si O O O O O Si Si Si O O Si Si O Si O Si O Si O O O Si O O O Si O O O Hf O O O Hf Hf Hf O O O Hf Hf O O O O O O O O O O O Hf O O Hf O Hf O Hf O O Hf Hf O O Hf O O Hf Hf Hf O O O O O Hf Hf Hf O O O O O O Hf O O O Hf Hf O O Hf Hf O O O O O Mo O O Mo O O O O Y O O Y Y O O O Mo Mo O Y O O O", "tags": "10001101011011010100010001101011110100110100101110011000110110110010001012112222121121221212222111111221211221212112211222212111121221121112221211111111111111111111111111", "positions_angstrom": [[0.432, 3.051, 15.241], [0.661, 9.747, 8.201], [6.392, 0.08, 5.936], [7.056, 6.276, 7.826], [9.182, 1.377, 11.764], [6.573, 4.447, 9.695], [3.548, 4.322, 8.447], [1.106, 1.632, 12.917], [1.014, 5.761, 5.578], [0.875, 0.582, 10.462], [3.6, 9.433, 12.609], [2.032, 4.522, 5.877], [3.784, 7.0, 11.636], [6.512, 9.41, 9.996], [0.21, 8.219, 6.083], [8.563, 2.12, 9.465], [8.786, 9.761, 6.925], [3.626, 5.395, 9.622], [6.623, 9.384, 8.35], [3.448, 2.837, 9.095], [7.683, 5.137, 8.756], [3.669, 8.596, 11.255], [4.848, 4.446, 7.478], [6.923, 8.059, 6.0], [3.56, 4.6, 5.225], [10.182, 6.504, 9.589], [3.145, 2.4, 18.916], [0.083, 6.417, 7.989], [1.659, 10.026, 9.502], [8.781, 2.547, 7.95], [7.582, 8.52, 10.847], [2.511, 4.647, 11.951], [0.269, 1.648, 11.515], [2.29, 8.774, 10.333], [0.452, 0.403, 5.822], [0.25, 4.888, 13.114], [10.4, 6.648, 6.379], [6.131, 1.59, 6.503], [0.725, 5.669, 10.475], [9.571, 9.412, 12.615], [1.228, 3.154, 5.428], [0.754, 1.607, 14.5], [7.602, 1.926, 7.062], [0.953, 1.858, 6.389], [10.022, 7.938, 10.371], [5.069, 4.354, 5.871], [8.731, 5.821, 9.762], [5.011, 8.971, 10.383], [6.916, 2.689, 11.569], [2.431, 1.623, 6.998], [10.278, 2.245, 7.443], [0.921, 4.59, 11.667], [7.875, 1.613, 10.839], [3.51, 1.493, 8.19], [5.62, 2.829, 5.551], [5.017, 1.381, 7.657], [8.995, 8.258, 11.626], [6.46, 4.2, 11.296], [8.871, 6.285, 5.893], [3.712, 5.447, 11.243], [0.452, 3.18, 11.009], [7.275, 6.494, 6.234], [8.801, 7.071, 12.72], [10.031, 9.539, 14.217], [2.263, 4.556, 7.489], [8.531, 4.134, 7.818], [6.875, 0.412, 10.489], [10.399, 9.663, 6.755], [6.222, 5.468, 5.479], [3.064, 0.186, 9.0], [1.082, 9.11, 14.344], [7.186, 9.444, 6.815], [7.579, 9.258, 21.099], [4.004, 10.146, 24.763], [0.317, 9.113, 21.008], [9.156, 7.933, 20.489], [9.241, 2.5, 22.761], [7.501, 7.706, 24.717], [7.507, 10.149, 24.766], [5.752, 3.748, 24.345], [5.574, 2.637, 20.63], [7.503, 1.089, 23.24], [9.336, 6.433, 18.961], [5.708, 1.395, 19.043], [4.002, 2.454, 24.712], [0.502, 5.054, 15.098], [4.007, 6.334, 23.24], [9.254, 10.47, 22.952], [0.389, 2.823, 18.993], [4.001, 4.897, 24.771], [2.476, 9.598, 20.01], [2.247, 2.494, 22.76], [0.507, 4.893, 24.775], [9.249, 7.748, 22.76], [5.756, 10.471, 22.948], [8.668, 4.023, 19.674], [2.456, 5.578, 15.29], [2.172, 4.817, 19.715], [2.211, 3.005, 20.703], [7.346, 5.816, 17.184], [0.825, 4.767, 17.295], [5.756, 8.999, 24.338], [5.75, 2.497, 22.757], [4.115, 5.386, 19.442], [7.502, 4.898, 24.775], [9.476, 2.44, 20.61], [5.679, 6.716, 19.207], [0.497, 2.451, 24.716], [9.251, 3.748, 24.35], [5.94, 7.99, 20.701], [5.755, 5.218, 22.956], [3.971, 1.341, 21.094], [7.504, 6.337, 23.245], [3.952, 6.877, 21.06], [6.472, 6.654, 14.526], [2.258, 8.996, 24.338], [0.508, 6.331, 23.243], [7.234, 10.465, 19.402], [3.456, 8.017, 16.145], [2.263, 7.743, 22.753], [7.496, 2.455, 24.718], [4.011, 7.704, 24.711], [9.255, 5.221, 22.963], [2.09, 7.741, 20.628], [4.004, 1.085, 23.238], [0.191, 4.91, 19.322], [0.432, 6.586, 20.945], [7.411, 4.266, 14.548], [0.717, 1.223, 21.032], [0.512, 7.702, 24.71], [1.593, 0.498, 18.257], [2.255, 5.216, 22.953], [9.255, 9.0, 24.343], [0.373, 3.856, 21.193], [7.571, 6.582, 21.031], [0.505, 10.143, 24.769], [7.405, 5.543, 19.121], [3.774, 0.449, 19.168], [4.056, 3.979, 21.034], [2.252, 10.468, 22.949], [0.503, 1.083, 23.242], [2.253, 3.747, 24.345], [10.399, 8.89, 18.603], [5.756, 7.746, 22.753], [0.84, 7.207, 16.58], [7.878, 8.546, 18.82], [5.624, 2.718, 16.376], [5.696, 0.939, 16.469], [3.957, 5.332, 17.366], [9.977, 0.642, 14.662], [0.51, 10.302, 19.499], [5.895, 4.178, 19.325], [7.416, 5.176, 12.134], [9.253, 6.018, 15.166], [4.976, 4.576, 11.77], [5.815, 4.93, 16.018], [2.601, 7.054, 18.717], [7.15, 0.236, 17.254], [1.669, 2.636, 17.256], [3.051, 9.769, 14.604], [2.082, 1.197, 15.356], [5.503, 0.32, 14.883], [7.46, 1.604, 20.979], [7.854, 5.844, 13.829], [2.524, 6.703, 16.798], [9.299, 0.626, 19.412], [9.001, 7.622, 16.928], [5.288, 9.56, 19.718], [9.031, 8.818, 15.244], [4.155, 0.232, 17.155]]}, "structure_after_r2SCAN": {"cell_angstrom": [10.5, 10.5, 30.0], "elements": "O O O O O O Si O O O O Si O Si O O O O O O Si Si O O O Si O O Si Si O O Si O O O Si Si O O O Si O Si O Si O O O O O Si Si Si O O Si Si O Si O Si O Si O O O Si O O O Si O O O Hf O O O Hf Hf Hf O O O Hf Hf O O O O O O O O O O O Hf O O Hf O Hf O Hf O O Hf Hf O O Hf O O Hf Hf Hf O O O O O Hf Hf Hf O O O O O O Hf O O O Hf Hf O O Hf Hf O O O O O Mo O O Mo O O O O Y O O Y Y O O O Mo Mo O Y O O O", "tags": "10001101011011010100010001101011110100110100101110011000110110110010001012112222121121221212222111111221211221212112211222212111121221121112221211111111111111111111111111", "positions_angstrom": [[0.355, 2.82, 15.094], [0.661, 9.747, 8.201], [6.392, 0.08, 5.936], [7.056, 6.276, 7.826], [9.161, 1.391, 11.746], [6.537, 4.393, 9.612], [3.548, 4.322, 8.447], [1.082, 1.527, 12.803], [1.014, 5.761, 5.578], [0.825, 0.441, 10.438], [3.565, 9.402, 12.51], [2.032, 4.522, 5.877], [3.724, 6.939, 11.676], [6.509, 9.289, 9.974], [0.21, 8.219, 6.083], [8.526, 2.057, 9.447], [8.786, 9.761, 6.925], [3.646, 5.397, 9.621], [6.623, 9.384, 8.35], [3.448, 2.837, 9.095], [7.683, 5.137, 8.756], [3.652, 8.513, 11.193], [4.848, 4.446, 7.478], [6.923, 8.059, 6.0], [3.56, 4.6, 5.225], [10.197, 6.45, 9.565], [3.158, 1.975, 18.622], [0.083, 6.417, 7.989], [1.678, 9.968, 9.466], [8.781, 2.547, 7.95], [7.544, 8.302, 10.753], [2.517, 4.534, 11.895], [0.245, 1.57, 11.412], [2.308, 8.681, 10.237], [0.452, 0.403, 5.822], [0.183, 4.675, 12.953], [10.4, 6.648, 6.379], [6.131, 1.59, 6.503], [0.754, 5.592, 10.411], [9.455, 9.324, 12.502], [1.228, 3.154, 5.428], [0.692, 1.398, 14.352], [7.602, 1.926, 7.062], [0.953, 1.858, 6.389], [10.049, 7.881, 10.33], [5.069, 4.354, 5.871], [8.744, 5.782, 9.766], [5.007, 8.842, 10.338], [6.769, 2.547, 11.461], [2.431, 1.623, 6.998], [10.278, 2.245, 7.443], [0.941, 4.457, 11.537], [7.844, 1.522, 10.811], [3.51, 1.493, 8.19], [5.62, 2.829, 5.551], [5.017, 1.381, 7.657], [8.96, 8.127, 11.533], [6.425, 4.085, 11.19], [8.871, 6.285, 5.893], [3.707, 5.397, 11.236], [0.516, 3.06, 10.83], [7.275, 6.494, 6.234], [8.837, 6.92, 12.619], [9.973, 9.351, 14.076], [2.263, 4.556, 7.489], [8.531, 4.134, 7.818], [6.941, 0.234, 10.552], [10.399, 9.663, 6.755], [6.222, 5.468, 5.479], [3.064, 0.186, 9.0], [1.024, 8.909, 14.179], [7.186, 9.444, 6.815], [7.569, 8.852, 20.79], [3.99, 9.695, 24.416], [0.326, 8.696, 20.719], [9.136, 7.53, 20.178], [9.226, 2.048, 22.415], [7.486, 7.254, 24.371], [7.492, 9.697, 24.419], [5.737, 3.296, 23.999], [5.543, 2.2, 20.287], [7.489, 0.637, 22.894], [9.297, 6.033, 18.655], [5.687, 0.98, 18.678], [3.987, 2.002, 24.366], [0.468, 4.8, 14.919], [3.992, 5.882, 22.893], [9.239, 10.018, 22.605], [0.368, 2.431, 18.684], [3.986, 4.445, 24.424], [2.465, 9.197, 19.727], [2.232, 2.042, 22.414], [0.492, 4.442, 24.428], [9.234, 7.296, 22.413], [5.741, 10.019, 22.602], [8.654, 3.609, 19.353], [2.456, 5.222, 15.011], [2.161, 4.392, 19.396], [2.196, 2.593, 20.389], [7.285, 5.427, 16.878], [0.825, 4.466, 17.071], [5.742, 8.547, 23.991], [5.735, 2.045, 22.411], [4.102, 4.957, 19.124], [7.487, 4.446, 24.428], [9.453, 2.023, 20.259], [5.657, 6.292, 18.878], [0.482, 2.0, 24.369], [9.236, 3.296, 24.003], [5.931, 7.574, 20.35], [5.741, 4.766, 22.609], [3.967, 0.887, 20.754], [7.489, 5.885, 22.899], [3.944, 6.449, 20.737], [6.454, 6.372, 14.273], [2.243, 8.544, 23.991], [0.493, 5.879, 22.896], [7.219, 10.06, 19.071], [3.485, 7.653, 15.865], [2.248, 7.291, 22.407], [7.482, 2.003, 24.371], [3.996, 7.252, 24.364], [9.24, 4.769, 22.616], [2.084, 7.33, 20.3], [3.989, 0.633, 22.891], [0.16, 4.525, 19.04], [0.427, 6.163, 20.61], [7.447, 4.002, 14.301], [0.703, 0.791, 20.694], [0.497, 7.25, 24.363], [1.593, 0.066, 17.954], [2.24, 4.764, 22.606], [9.24, 8.548, 23.996], [0.356, 3.422, 20.891], [7.55, 6.159, 20.702], [0.49, 9.691, 24.422], [7.38, 5.122, 18.789], [3.757, 0.012, 18.813], [4.038, 3.543, 20.728], [2.237, 10.016, 22.602], [0.488, 0.632, 22.896], [2.238, 3.295, 23.999], [10.365, 8.452, 18.338], [5.742, 7.294, 22.407], [0.859, 6.872, 16.288], [7.798, 8.11, 18.545], [5.683, 2.364, 16.093], [5.746, 0.588, 16.188], [3.926, 4.901, 17.063], [9.927, 0.438, 14.548], [0.514, 9.876, 19.204], [5.882, 3.756, 19.028], [7.543, 4.974, 11.925], [9.231, 5.769, 15.009], [5.007, 4.571, 11.768], [5.785, 4.57, 15.662], [2.634, 6.674, 18.423], [7.19, -0.17, 16.958], [1.695, 2.357, 17.002], [3.002, 9.539, 14.504], [2.027, 0.976, 15.196], [5.594, 0.013, 14.593], [7.432, 1.179, 20.634], [7.886, 5.614, 13.623], [2.537, 6.342, 16.502], [9.297, 0.205, 19.093], [8.948, 7.302, 16.676], [5.272, 9.15, 19.38], [8.987, 8.591, 15.081], [4.155, -0.149, 16.787]]}, "run_times": ["melt and quench of 2 cells with the learned potential PET-MAD, 64 runs (170 atoms): 2,051 to 5,493 s each on 4 vCPUs (AMD EPYC, Intel Xeon).", "r²SCAN relaxation, 128 runs (170 atoms): 131 to 1,350 s each on 16 vCPUs (AMD EPYC, Intel Xeon).", "HSE06 single point, 4 runs (170 atoms): 487 to 845 s each on 16 vCPUs (AMD EPYC, Intel Xeon)."]}